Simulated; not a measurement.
{"formula": "LiAlMo2O8", "space_group": "P-1", "property": "quasiparticle band gap", "method": {"name": "G₀W₀ from r²SCAN, without phonons or spin–orbit coupling, but for the values that name the coupling", "program": "dft", "known_error": "In our tests on 47 oxides of early transition metals, G₀W₀ from r²SCAN was nearly always too wide: by 0.3 eV on average against ten band gaps, and by 1.2 against 37 edges of absorption. With Ti, V or Cr that is probably partly because our basis is incomplete."}, "notes": ["For the gap with spin–orbit coupling, each band edge is moved as the coupling moves it in r²SCAN.", "Excitons absorb light below this gap: by some tens of meV in a covalent semiconductor, by up to several tenths of an eV in an oxide, and by 1 to 4 eV where molecular ions or separate groups, such as NO₂⁻ or VO₄³⁻, hold them.", "The DFT code gives the quasiparticle levels, and our own scripts extrapolate them in plane waves and k-points and interpolate them onto a denser mesh of k-points.", "Coordinates of k are in the reciprocal axes of the conventional cell."], "caution": "Some of these results are doubtful; see the notes after them.", "structure": {"cell": {"a": 6.626, "b": 7.024, "c": 7.184, "alpha": 90.93, "beta": 110.7, "gamma": 105.29}, "sites": [["Li", "2i", 0.2311, 0.0535, 0.2438], ["Al", "2i", 0.4089, 0.5995, 0.8243], ["Mo", "2i", 0.1776, 0.5322, 0.2855], ["Mo", "2i", 0.3328, 0.0771, 0.7893], ["O", "2i", 0.0912, 0.9854, 0.8361], ["O", "2i", 0.1202, 0.5536, 0.8433], ["O", "2i", 0.2514, 0.5396, 0.5477], ["O", "2i", 0.2498, 0.0762, 0.5356], ["O", "2i", 0.281, 0.774, 0.24], ["O", "2i", 0.3136, 0.3681, 0.2207], ["O", "2i", 0.4241, 0.3467, 0.8905], ["O", "2i", 0.4752, 0.8762, 0.8458]], "relaxed_in": "r²SCAN", "starting_structure": "a measured one from the Crystallography Open Database"}, "values": {"band_gap_eV": 6.26, "gap_type": "indirect, but nearly direct", "valence_top_at": "Γ", "conduction_bottom_at": "zone-boundary point k = (0.5, 0, 0)", "least_direct_gap_eV": 6.29, "least_direct_gap_at": "zone-boundary point k = (0.5, 0, 0)", "numerical_error_eV": 0.07, "quasiparticle_weight_at_valence_top": 0.76, "quasiparticle_weight_at_conduction_bottom": 0.79, "gap_between_the_same_states_in_r²SCAN_eV": 4.09, "gap_between_the_same_states_with_bare_exchange_eV": 14.2, "band_gap_with_spin_orbit_eV": 6.26, "least_direct_gap_with_spin_orbit_eV": 6.29}, "ground_state": {"method": "r²SCAN", "program": "dft", "energy_above_hull_meV_per_atom": 0, "band_gap_eV": 4.06, "magnetic_order": "none"}, "notes_on_the_results": {"notes": ["Other k-points, in another valley or along a flat band, lie so near an edge in energy that whether the gap is direct is too close to tell. Taken at face value, the valence band is 0.01 eV lower at the zone-boundary point k = (0, 0, 0.5) than at Γ, and the conduction band is about as high at a point near k = (0.29, 0.31, 0) as at the zone-boundary point k = (0.5, 0, 0).", "In r²SCAN the valence-band top is at a point near k = (0.33, −0.52, 0.41), where G₀W₀'s band is too near its own top to tell which is higher.", "On 18 k-points, with the screening and the empty bands cut off at 100 eV, G₀W₀'s gap is an unconverged 6.14 eV. Extrapolating the mesh, from 12 and 18 points, changes that by +0.03 eV. Extrapolating the basis, by runs with harder PAW files and cutoffs of up to 260 eV on a coarser mesh, and by a remainder that is fitted to higher cutoffs in small cells, changes it by +0.10 eV. An edge lies between the mesh's points, where the correction is interpolated. The numerical error is about ±0.07 eV, mostly from the basis.", "Spin–orbit coupling changes r²SCAN's gap by under 0.02 eV."]}, "run_times": {"this_property": ["G₀W₀@r²SCAN quasiparticle energies with their ground state, 3 runs (24 atoms): from 36 s (12 k-points, 762 bands, 100 eV screening cutoff) to 2.1 min (2 k-points, 2,941 bands, 260 eV screening cutoff) on 16 vCPUs (Intel Xeon), summing to 3.6 min.", "G₀W₀@r²SCAN quasiparticle energies with their ground state, 3 runs (24 atoms, 2 k-points): from 18 s (762 bands, 100 eV screening cutoff) to 1.8 min (1,531 bands, 165 eV screening cutoff) on 4 vCPUs (Intel Xeon), summing to 3.0 min.", "r²SCAN single point with band energies (24 atoms, 36 k-points, bands at 13 k-points): 8 s on 16 vCPUs (Intel Xeon).", "r²SCAN single point with band energies (24 atoms, 36 k-points, bands at 4 k-points): 25 s on 4 vCPUs (Intel Xeon).", "r²SCAN+SOC single point with band energies (24 atoms, 36 k-points, with a search for the band edges over many further k-points): 33 s on 16 vCPUs (Intel Xeon).", "Together these used 83 vCPU-minutes."]}}